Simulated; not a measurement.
{"formula": "Hf2BCl2", "space_group": "R-3m", "property": "plasma frequency and Fermi velocity", "method": {"name": "r²SCAN+rVV10", "program": "The DFT code and BoltzTraP2 26.3.1", "known_error": "In our tests on 28 metals, its plasma frequencies missed the measured ones by 13% in the median and were mostly too high, most of all in the magnets Fe and FeSn, at 1.7 and 2.6 times the measured."}, "notes": ["BoltzTraP2 interpolated the bands from 1909 irreducible k-points. The sums over the Fermi surface are at 300 K, without spin–orbit coupling. The plasma frequency is Drude's, unscreened. All electrons are taken to have one mean free path λ, which isn't calculated. Correlations that make electrons heavier are left out."], "structure": {"cell": {"a": 3.456, "c": 26.927}, "sites": [["Hf", "6c", 0, 0, 0.3795], ["B", "3a", 0, 0, 0], ["Cl", "6c", 0, 0, 0.2228]], "relaxed_in": "r²SCAN+rVV10", "starting_structure": "a calculated one from the Alexandria database"}, "values": {"plasma_frequency_eV": 4.01, "rms_fermi_velocity_1e5_m_per_s": 7.45, "resistivity_times_mean_free_path_1e-16_ohm_m2": 22.8, "lowest_plasma_frequency_eV": 0.42, "highest_plasma_frequency_eV": 4.9, "resistivity_times_mean_free_path_along_best_axis_1e-16_ohm_m2": 15.3, "resistivity_times_mean_free_path_along_worst_axis_1e-16_ohm_m2": null}, "ground_state": {"method": "r²SCAN+rVV10", "program": "dft", "energy_above_hull_meV_per_atom": 0, "magnetic_order": "none"}, "notes_on_the_results": {"notes": ["The plasma frequency is 4.90 eV in the ab plane and 0.42 along c, with a root mean square of 4.01. On their own k-mesh, these sums have 0.21 states per eV and atom at the Fermi level.", "The resistivity times λ is 15.3 × 10⁻¹⁶ Ω m² in the ab plane and 2200 along c, with a harmonic mean of 22.8. A product of over 999 isn't given as a value, since it is only rough, and the k-mesh's noise can make it far too low."]}, "run_times": {"this_property": ["r²SCAN+rVV10 single point with band energies, 2 runs (5 atoms, 578 k-points): 15 s (bands at 88 k-points) and 15 s (bands at 256 k-points) on 4 vCPUs (Intel Xeon).", "r²SCAN+rVV10 single point with band energies, 5 runs (5 atoms, 578 k-points): from 9 s (bands at 320 k-points) to 24 s (bands at 595 k-points) on 16 vCPUs (Intel Xeon), summing to 74 s.", "BoltzTraP2, band interpolation and Boltzmann transport, 4 runs (5 atoms, 1 band): from 3 s (256 irreducible k-points) to 27 s (1,909 irreducible k-points) on 4 vCPUs (AMD EPYC), summing to 39 s.", "Together these used 24 vCPU-minutes."]}}